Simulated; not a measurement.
{"formula": "Sr3TeS2", "space_group": "P-3m1", "property": "lattice thermal conductivity", "of": {"temperature_K": 300}, "method": {"name": "the phonons' Boltzmann equation with three-phonon, four-phonon and isotope scattering, and wave-like tunnelling between branches, on forces from r²SCAN+rVV10", "program": "The DFT code, phono3py 4.13 and FourPhonon 1.3, with our own scripts for the force constants", "known_error": "In our test of r²SCAN near 300 K on 44 crystals that are bonded in three dimensions, it lay typically 13% above single crystals' measured values and 50% above polycrystals', and one in ten was off by a factor of 2."}, "notes": ["Te and S are ordered here on sites with like surroundings, over which a real sample may mix them at random. The conductivity is the ordered model's. Scattering by disorder is left out, so the disordered alloy's may be several times lower, above all where it mixes unlike masses.", "The conductivity is a mean over directions, for the perfect lattice as it is at 0 K, whether or not that survives to this temperature.", "The force constants were fitted to the forces in 124 randomly displaced supercells, with Born charges found by perturbation theory with r²SCAN.", "The strongest bonds set the cubic forces' share, which says little of a loosely held atom.", "The carriers' medians are weighted by the heat that each mode carries, and that of the free path needn't be the product of the other two. These medians follow whichever modes still carry the heat, so more scattering can raise them.", "Branches are counted from the lowest at each wavevector.", "The phonons' mesh has 2,023 wavevectors, and a listed mode's share of the heat is that of all its equivalent wavevectors together. The modes nearest Γ also stand for the longer waves that the mesh misses, so their shares, and those of the lowest frequencies, depend on the mesh.", "Tunnelling between branches is in the conductivity, and is left out of the shares of the heat and of the medians.", "The grains' walls are taken to scatter every phonon. The values by axis within one grain include tunnelling.", "An element's sites are numbered in the order in which the structure lists them.", "Wavevectors q are in the reciprocal axes of the conventional cell.", "The values leave out spin–orbit coupling.", "The remaining notes are on the crystal's structure and ground state.", "The gap in r²SCAN+rVV10 is typically 20 to 30% too narrow, by our tests.", "With spin–orbit coupling a gap in r²SCAN+rVV10 is usually too narrow, so it needn't be nearer the real one than the gap without."], "values": {"conductivity_W_per_m_K": 4.7, "conductivity_by_axis_W_per_m_K": {"a": 4.6, "b": 4.6, "c": 4.9}, "isotopically_pure_conductivity_W_per_m_K": 4.7, "conductivity_in_100_nm_grains_W_per_m_K": 3.2, "conductivity_by_axis_within_one_100_nm_grain_W_per_m_K": {"a": 3.3, "b": 3.3, "c": 3.0}, "frequency_below_which_heat_is_carried_in_100_nm_grains_cm-1": {"50%": 71, "90%": 128}, "percent_of_heat_by_the_lowest_three_branches_in_100_nm_grains": 53, "lattice_thermal_diffusivity_mm2_per_s": 3.6, "isochoric_heat_capacity_MJ_per_m3_K": 1.31, "heat_carriers": {"median_free_path_nm": 26, "median_speed_km_per_s": 2.1, "median_lifetime_ps": 12, "percent_of_heat_capacity_that_carries_half_the_heat": 2.7}, "frequency_below_which_heat_is_carried_cm-1": {"50%": 56, "90%": 117}, "percent_of_heat_by_frequency_cm-1": {"0 to 20": 13, "20 to 40": 23, "40 to 60": 17, "60 to 80": 17, "80 to 100": 12, "100 to 120": 10, "120 to 140": 4, "140 to 160": 3, "over 160": 3}, "percent_of_heat_by_branch": {"1": 27, "2": 19, "3": 19, "4": 7, "5": 8, "6": 5, "7 to 18": 16}, "modes_that_carry_the_most_heat": [{"branch": 1, "at": "q = (1/17, 0, 1/7)", "equivalent_wavevectors": 6, "frequency_cm-1": 16, "speed_km_per_s": 2.3, "lifetime_ps": 290, "percent_of_heat": 3.5}, {"branch": 2, "at": "q = (1/17, 0, 1/7)", "equivalent_wavevectors": 6, "frequency_cm-1": 16, "speed_km_per_s": 2.3, "lifetime_ps": 260, "percent_of_heat": 3.3}, {"branch": 3, "at": "q = (0, 0, 1/7)", "equivalent_wavevectors": 2, "frequency_cm-1": 19, "speed_km_per_s": 4.3, "lifetime_ps": 180, "percent_of_heat": 2.8}, {"branch": 1, "at": "q = (1/17, 1/17, 0)", "equivalent_wavevectors": 6, "frequency_cm-1": 21, "speed_km_per_s": 2.3, "lifetime_ps": 180, "percent_of_heat": 1.9}, {"branch": 3, "at": "q = (1/17, 0, 0)", "equivalent_wavevectors": 6, "frequency_cm-1": 23, "speed_km_per_s": 4.6, "lifetime_ps": 31, "percent_of_heat": 1.9}, {"branch": 3, "at": "q = (0, 1/17, 1/7)", "equivalent_wavevectors": 6, "frequency_cm-1": 30, "speed_km_per_s": 4.4, "lifetime_ps": 32, "percent_of_heat": 1.4}, {"branch": 1, "at": "q = (0, 1/17, 2/7)", "equivalent_wavevectors": 6, "frequency_cm-1": 24, "speed_km_per_s": 2.4, "lifetime_ps": 130, "percent_of_heat": 1.4}, {"branch": 1, "at": "q = (1/17, 0, 0)", "equivalent_wavevectors": 6, "frequency_cm-1": 14, "speed_km_per_s": 2.8, "lifetime_ps": 49, "percent_of_heat": 1.1}], "heat_capacity_weighted_anharmonic_linewidth_percent_of_frequency": 1.3, "cubic_forces_at_classical_thermal_displacements_percent_of_harmonic": 19, "four_phonon_percent_of_heat_carrying_phonons_scattering": 8, "tunnelling_percent_of_conductivity": 2}, "structure": {"cell": {"a": 4.396, "c": 10.84}, "sites": [["Sr", "1a", 0, 0, 0], ["Sr", "2d", "1/3", "2/3", 0.3116], ["Te", "1b", 0, 0, 0.5], ["S", "2d", "1/3", "2/3", 0.8441]], "relaxed_in": "r²SCAN+rVV10", "starting_structure": "a calculated one from the Open Quantum Materials Database"}, "ground_state": {"method": "r²SCAN+rVV10", "program": "dft", "energy_above_hull_meV_per_atom": 37, "magnetic_order": "none"}, "notes_on_the_results": {"notes": ["The conductivity would be 10% higher without four-phonon scattering, and 2% lower in the relaxation-time approximation.", "Our own correction for the longest sound waves, which phono3py's mesh samples poorly, gives 7% of the conductivity.", "By the fitted force constants, the lowest optical mode at Γ is 79 cm⁻¹, moving the atoms mostly perpendicular to c, with 62% of its kinetic energy on Sr (57% on Sr1) and 31% on Te; and the lowest mode of the waves that double the cell, at A, is 42 cm⁻¹, moving the atoms mostly perpendicular to c, with 49% of its kinetic energy on Te and 47% on Sr (47% on Sr2). A mode can be low because its atoms are heavy, so these shares needn't show which atom is held most loosely.", "A separate calculation of its harmonic spectrum, by frozen waves, found no imaginary mode at its own wavevectors."]}, "run_times": {"this_property": ["Drawing of randomly displaced supercells: 1 s on 4 vCPUs (Intel Xeon).", "r²SCAN+rVV10 single point, 94 runs: from 6 s (30 atoms, 8 k-points) to 23 s (30 atoms, 36 k-points) on 16 vCPUs (AMD EPYC), summing to 14 min.", "r²SCAN+rVV10 single point, 34 runs: from 11 s (18 atoms, 16 k-points) to 19 s (18 atoms, 18 k-points) on 4 vCPUs, summing to 9.3 min.", "r²SCAN DFPT permittivity and Born charges with their ground state (6 atoms, 72 k-points, further k-points of its own for the field's response): 49 s on 4 vCPUs (Intel Xeon).", "phono3py and FourPhonon, phonon Boltzmann transport with three-phonon scattering and randomly sampled four-phonon processes, after a fit of force constants to given forces (6 atoms, 2,023 three-phonon q-points): 2.6 min on 16 vCPUs (AMD EPYC).", "Together these used 5.0 vCPU-hours."]}}